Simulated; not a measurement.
{"formula": "ScPd4Cu", "space_group": "C2/m", "property": "electric field gradients and quadrupole couplings", "method": {"name": "r²SCAN", "program": "our DFT code", "known_error": "In our tests on 74 crystals, 83 quadrupole couplings of various elements lay typically 10% from the measured ones, and within 25% four times in five, though small ones can be far off."}, "notes": ["The gradients are for atoms at rest. Vzz is the tensor's principal value of largest size. A coupling is the size of eQVzz/h, for the isotope's tabulated quadrupole moment Q (Stone, IAEA, INDC(NDS)-0833, 2021). A site's number counts its element's sites in the structure's order."], "caution": "Some of these results are doubtful; see the notes after them.", "structure": {"cell": {"a": 9.051, "b": 3.73, "c": 5.645, "beta": 108.56}, "sites": [["Sc", "2a", 0, 0, 0], ["Pd", "4i", 0.3373, 0, 0.6667], ["Pd", "4i", 0.3405, 0, 0.1802], ["Cu", "2c", 0, 0, 0.5]], "relaxed_in": "r²SCAN", "starting_structure": "a calculated one from the Alexandria database"}, "values": {"sites": {"Sc": {"Vzz_1e21_V_per_m2": -1.01, "asymmetry": 0.85, "isotope": "45Sc", "quadrupole_coupling_size_MHz": 5.35, "highest_NQR_line_MHz": 1.06}, "Pd1": {"Vzz_1e21_V_per_m2": -4.57, "asymmetry": 0.22, "isotope": "105Pd", "quadrupole_coupling_size_MHz": 73.0, "highest_NQR_line_MHz": 21.7}, "Pd2": {"Vzz_1e21_V_per_m2": -4.61, "asymmetry": 0.4, "isotope": "105Pd", "quadrupole_coupling_size_MHz": 73.6, "highest_NQR_line_MHz": 21.4}, "Cu": {"Vzz_1e21_V_per_m2": 3.91, "asymmetry": 0.57, "Vzz_axis": "towards a neighbouring Sc", "isotope": "63Cu", "quadrupole_coupling_size_MHz": 20.8, "highest_NQR_line_MHz": 10.9}}}, "ground_state": {"method": "r²SCAN", "program": "our DFT code", "energy_above_hull_meV_per_atom": 83, "magnetic_order": "none"}, "notes_on_the_results": {"notes": ["By Löwdin's projections, Cu's d orbitals hold 9.75 electrons, and dxy + dx²−y² − (dxz + dyz)/2 − dz² is +0.03, with z along the axis of Vzz. These counts move charge from anions to cations, so they compare only between sites with like neighbours, and to about 0.03 electron. A positive imbalance makes Vzz more positive, but uneven p orbitals, which aren't counted, often outweigh it.", "The gradient at Pd1 and Pd2 is what is left of large parts that cancel. In our repeats of gradients over 0.3 × 10²¹ V/m² that passed our other checks, our DFT code's and VASP's sizes differed by over a quarter at 3 of 36 sites of Pd and 12 of 55 of Pt.", "At Sc, Pd1 and Pd2, a coarser mesh of k-points may change the gradient by up to a quarter, or by 0.04 × 10²¹ V/m² where it is small.", "Where the asymmetry is near 1, Vzz's sign and axis say little."]}, "run_times": {"this_property": ["Our DFT code, r²SCAN single point with electric field gradients, 2 runs (6 atoms): 21 s (2,112 k-points) and 51 s (4,500 k-points) on 16 vCPUs (Intel Xeon).", "Our DFT code, r²SCAN single point (6 atoms, 972 k-points): 46 s on 4 vCPUs (Intel Xeon).", "Together these used 22 vCPU-minutes."]}}